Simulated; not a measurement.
{"reaction": "RhCp(CO)(PH3) → RhCp(CO) + PH3", "what": "Loss of PH3 from carbonyl(cyclopentadienyl)(phosphine)rhodium as a neutral molecule, in the gas", "ligands": {"Cp": "cyclopentadienyl", "CO": "carbonyl", "PH3": "phosphine"}, "about": "Each species is calculated as one uncharged molecule in vacuum, in its lowest form found, whatever its form in a real solid, liquid or vapour. Molecules are chosen to fill series, and some have never been made.", "series": ["Loss of PH3 from MCp(CO)(PH3) as a neutral molecule, in the gas", "Loss of L from RhCp(CO)L as a neutral molecule, in the gas"], "method": {"program": "The DFT code, in Gaussian basis sets, with all electrons and scalar relativity (X2C).", "structures": "Shapes, conformers and spins were searched with the learned potential OrbMol-v2. The lowest few of each spin were then relaxed in PBE0-D3(BJ), which also gave the harmonic vibrations. That used x2c-TZVPPall on C and H, and the energies' basis on other atoms.", "energies": "Single points on those structures, each with a search for lower electronic states, in x2c-TZVPPall (quadruple zeta from K on) with added diffuse functions, and with no counterpoise correction. Open shells are unrestricted, and so is a singlet where that lowers it. Each species has the spin that is lowest in ωB97M-V, which is the main method. ωB97M(2) is a double hybrid. Its second-order term can fail badly for a partly filled d shell, above all in the first row.", "CCSD(T)": "On restricted Hartree–Fock orbitals, in x2c-TZVPPall, plus MP2's change on going to x2c-QZVPPall with added diffuse functions. Hf to Hg instead have cc-pwCVTZ-PP and cc-pwCVQZ-PP, with core potentials. The valence is correlated, with any shells just under it, and the rest is frozen. It isn't extrapolated to a complete basis.", "thermal_terms": "An ideal gas at 1 bar, of rigid rotors with PBE0-D3(BJ)'s unscaled harmonic vibrations. The entropy of modes under about 100 cm⁻¹ is damped by Grimme's formula. Only one conformer counts, so entropies and free energies of floppy molecules are rough. All the methods share these terms, and the spin–orbit shift.", "charges_and_bond_orders": "Intrinsic charges and spin populations come from the DFT code's own form of intrinsic atomic orbitals, and bond orders are Wiberg–Mayer indices in similar orbitals.", "spin_orbit_coupling": "Its shift is that of self-consistent two-component PBE0, in a triple-zeta basis with spin–orbit core potentials on heavy atoms. A light degenerate radical has its first-order lowering instead, and a free F, Cl or Br atom has its hydride's shift plus that lowering (an atom's from the DFT code's built-in PBE atom)."}, "check_against_measurements": "This reaction counts as unchecked, as the check had too few cases like it. On 25 measured binding enthalpies of neutral ligands (mostly CO on transition metals, and amines and ethers on group 13), ωB97M-V is off by a mean of 13 kJ/mol (12%), and misses the marks that were set beforehand.", "check_of_the_search": "Of 139 random reactions that were searched again, with 2.5 times the effort and other random starts, 0 of 263 species and 2 of 32 saddles came out over 4 kJ/mol lower. The largest fall in a barrier was 41 kJ/mol (13%). The reaction enthalpies moved by a mean of 0.1 kJ/mol (0.04%). That leaves out 1 whose repeat hadn't ended.", "doubts": ["Some of these results are doubtful; see the notes after them."], "products_less_reactants": {"enthalpy_at_298_K_kJ_per_mol": {"ωB97M-V": 188.9, "PBE0-D3(BJ)": 204.1, "r²SCAN-D4": 207.1, "ωB97M(2)": 213.0, "CCSD(T)": 204.3}, "agreement": "The 5 values agree on its sign. They span 24 kJ/mol, or 13% of ωB97M-V's.", "its_parts_kJ_per_mol": {"ωB97M-V electronic energy": 201.0, "spin–orbit shift": -0.8, "PBE0-D3(BJ) zero-point energy": -14.4, "heating to 298 K": 3.2}, "PBE0-D3(BJ)_entropy_at_298_K_J_per_mol_K": 155, "ωB97M-V_Gibbs_energy_at_1_bar_kJ_per_mol": {"298 K": 143, "500 K": 110, "700 K": 79}, "D3(BJ)_dispersion's_part_of_PBE0's_value_kJ_per_mol": 14.2}, "the_broken_bond_in_PBE0-D3(BJ)": {"ligand": "PH3", "distances_Å": {"Rh–P": 2.203}, "bond_order": 0.7, "relaxed_force_constant_N_per_m": 217, "ligand's_intrinsic_charge_e": 0.24, "ligand's_Bader_charge_e": 0.22, "electronic_energy_to_part_the_unrelaxed_fragments_kJ_per_mol": 223, "their_relaxation_afterwards_kJ_per_mol": {"the rest": -5, "the ligand": -3}}, "ceilings_on_the_rate": {"method": "A rough ceiling, as no path was searched: the equilibrium constant, times the rate at which the two products would rejoin if every collision of hard spheres 5 Å across did so, and at most kT/h. A barrier to rejoining, a change of spin or the need to line up makes the real rate lower, perhaps by powers of ten. It's the forward rate alone, in the high-pressure limit, so a small molecule at a reactor's pressure can be far slower, and a surface far faster. The rates aren't checked against measurements, and an error of 10 kJ/mol changes one 8-fold at 300 °C. The methods share their entropies, whose error can be tenfold too, and isn't in the spread.", "200 °C": {"log10_of_the_rate_per_s": {"ωB97M-V": -2.8, "PBE0-D3(BJ)": -4.5, "r²SCAN-D4": -4.8, "ωB97M(2)": -5.5, "CCSD(T)": -4.5}, "spread_across_methods_in_powers_of_ten": 2.7, "in_ωB97M-V": {"set_by": "the products' parting", "ΔH_kJ_per_mol": 188, "log10_of_the_prefactor_of_exp(−ΔH/RT)_per_s": 17.9}}, "300 °C": {"log10_of_the_rate_per_s": {"ωB97M-V": 0.8, "PBE0-D3(BJ)": -0.6, "r²SCAN-D4": -0.8, "ωB97M(2)": -1.4, "CCSD(T)": -0.6}, "spread_across_methods_in_powers_of_ten": 2.2, "in_ωB97M-V": {"set_by": "the products' parting", "ΔH_kJ_per_mol": 187, "log10_of_the_prefactor_of_exp(−ΔH/RT)_per_s": 17.8}}, "400 °C": {"log10_of_the_rate_per_s": {"ωB97M-V": 3.4, "PBE0-D3(BJ)": 2.2, "r²SCAN-D4": 1.9, "ωB97M(2)": 1.5, "CCSD(T)": 2.2}, "spread_across_methods_in_powers_of_ten": 1.9, "in_ωB97M-V": {"set_by": "the products' parting", "ΔH_kJ_per_mol": 186, "log10_of_the_prefactor_of_exp(−ΔH/RT)_per_s": 17.8}}}, "species": [{"species": "RhCp(CO)(PH3)", "name": "carbonyl(cyclopentadienyl)(phosphine)rhodium", "formula": "C6H8OPRh", "spin": "singlet", "spins_tried": ["singlet", "triplet"], "starts_relaxed": {"by the learned potential": 30, "by DFT, until clearly higher": 4}, "in_PBE0-D3(BJ)": {"bonds_to_the_centre": [{"ligand": "Cp", "count": 1, "binds": "by 5 of its 5 possible donor atoms", "distances_Å": {"Rh–C": [2.238, 2.248, 2.265, 2.297, 2.3]}, "sum_of_those_bonds'_orders": 0.97, "ligand's_intrinsic_charge_e": -0.43}, {"ligand": "CO", "count": 1, "distances_Å": {"Rh–C": 1.823}, "bond_order": 1.13, "relaxed_force_constant_N_per_m": 367, "ligand's_intrinsic_charge_e": -0.17}, {"ligand": "PH3", "count": 1, "distances_Å": {"Rh–P": 2.203}, "bond_order": 0.7, "relaxed_force_constant_N_per_m": 217, "ligand's_intrinsic_charge_e": 0.24}], "angles_degrees": {"C–Rh–Cp": [139], "C–Rh–P": [88], "Cp–Rh–P": [133]}, "centre's_charge_e": {"intrinsic": 0.37, "Bader": 0.24}, "dipole_moment_D": 2.52, "highest_filled_level_eV": -5.44, "orbital_gap_eV": 4.53, "zero_point_energy_kJ_per_mol": 316.9, "entropy_at_298_K_J_per_mol_K": 419, "strongest_harmonic_infrared_bands_[cm⁻¹,km/mol]": [[797, 76], [1051, 211], [2070, 923], [2415, 113], [2460, 40]], "atoms_Å": "Rh 0.000 0.000 0.000; C 2.215 -0.403 -0.452; C 2.095 0.707 0.405; C 1.528 0.260 1.652; C 1.279 -1.116 1.551; C 1.634 -1.513 0.224; H 2.621 -0.404 -1.450; H 2.416 1.714 0.191; H 1.347 0.880 2.516; H 0.859 -1.751 2.315; H 1.567 -2.517 -0.165; C -1.116 1.436 -0.128; O -1.844 2.319 -0.226; P -1.558 -1.197 -0.996; H -2.096 -2.337 -0.352; H -1.283 -1.828 -2.233; H -2.782 -0.604 -1.364"}}, {"species": "RhCp(CO)", "name": "carbonyl(cyclopentadienyl)rhodium", "formula": "C6H5ORh", "spin": "singlet", "spins_tried": ["singlet", "triplet"], "electronic_energies_of_other_low_spins_over_this_one_kJ_per_mol": {"triplet": {"ωB97M-V": 8.7, "PBE0-D3(BJ)": 3.5, "r²SCAN-D4": 1.0, "ωB97M(2)": 16.2}}, "starts_relaxed": {"by the learned potential": 82, "by DFT, until clearly higher": 2}, "in_PBE0-D3(BJ)": {"bonds_to_the_centre": [{"ligand": "Cp", "count": 1, "binds": "by 5 of its 5 possible donor atoms", "distances_Å": {"Rh–C": [2.115, 2.259, 2.259, 2.307, 2.308]}, "sum_of_those_bonds'_orders": 1.35, "ligand's_intrinsic_charge_e": -0.33}, {"ligand": "CO", "count": 1, "distances_Å": {"Rh–C": 1.829}, "bond_order": 1.17, "relaxed_force_constant_N_per_m": 320, "ligand's_intrinsic_charge_e": -0.15}], "angles_degrees": {"C–Rh–Cp": [137]}, "centre's_charge_e": {"intrinsic": 0.49, "Bader": 0.39}, "dipole_moment_D": 2.36, "highest_filled_level_eV": -5.4, "orbital_gap_eV": 2.83, "zero_point_energy_kJ_per_mol": 239.7, "entropy_at_298_K_J_per_mol_K": 364, "strongest_harmonic_infrared_bands_[cm⁻¹,km/mol]": [[565, 19], [788, 72], [1030, 21], [1388, 12], [2065, 1076]], "atoms_Å": "Rh 0.000 0.000 0.000; C 1.709 1.435 -0.586; C 0.484 2.105 -0.661; C -0.117 2.011 0.646; C 0.835 1.415 1.550; C 1.925 1.011 0.772; H 2.392 1.267 -1.405; H 0.049 2.567 -1.531; H -1.059 2.452 0.933; H 0.705 1.276 2.610; H 2.794 0.477 1.127; C -1.739 -0.560 0.103; O -2.834 -0.896 0.172"}}, {"species": "PH3", "name": "phosphine", "formula": "H3P", "smiles": "P", "spin": "singlet"}], "notes_on_the_results": {"doubts": ["The DFT code warned of RhCp(CO) in r²SCAN-D4 (changed spin), so that method's value is less sure.", "In ωB97M-V the triplet of RhCp(CO) is only 9 kJ/mol higher, which is too little to be sure of its spin."]}, "run_times": ["search over shapes, conformers and spins, with the learned potential OrbMol-v2, 3 runs (4 to 17 atoms): 8 to 181 s each on 4 vCPUs (AMD EPYC).", "PBE0-D3(BJ) relaxations and vibrations, in the DFT code, 2 runs (13 to 17 atoms): 498 to 631 s each on 8 vCPUs (AMD EPYC).", "single points in four functionals, with PBE0's charges and bond orders, in the DFT code, 3 runs (13 to 17 atoms): 153 to 310 s each on 8 vCPUs (AMD EPYC).", "PBE0-D3(BJ) relaxations and vibrations, in the DFT code (4 atoms): 8 s on 4 vCPUs (AMD EPYC).", "single points in four functionals, with PBE0's charges and bond orders, in the DFT code (4 atoms): 8 s on 4 vCPUs (AMD EPYC).", "PBE0 single points without and with spin–orbit coupling, in the DFT code (17 atoms): 15 s on 8 vCPUs (AMD EPYC).", "CCSD(T) in a triple-zeta basis, and MP2 in a quadruple-zeta one, in the DFT code, 2 runs (13 to 17 atoms): 193 to 626 s each on 16 vCPUs (AMD EPYC).", "PBE0 single points without and with spin–orbit coupling, in the DFT code, 2 runs (4 to 13 atoms): 3 to 126 s each on 4 vCPUs (AMD EPYC).", "CCSD(T) in a triple-zeta basis, and MP2 in a quadruple-zeta one, in the DFT code (4 atoms): 4 s on 4 vCPUs (AMD EPYC).", "PBE0-D3(BJ) single points of the two unrelaxed fragments, in the DFT code (13 atoms): 57 s on 4 vCPUs (AMD EPYC)."]}